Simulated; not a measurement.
{"property": "core-level binding energies and their shifts (XPS)", "surface": "bare CoSi₂(111), ending in a Si–Co–Si trilayer", "species": "TiBr4 (titanium tetrabromide), after a reaction on the surface. It is split into Br3Ti (bonded to the surface's Co and Si) and Br (bonded to the surface's Co and Si). Within the adsorbate 1 Br–Ti bond opened.", "structure_from": "r²SCAN+rVV10 in our DFT code relaxed it, after a search with a learned potential. That search was for the whole adsorbate and met this product on the way, so other products may lie lower, and the barrier to it wasn't calculated. In that functional it lies at -1.85 eV from the clean slab and the free adsorbate.", "series": ["Core levels of the products of the adsorption of compounds of Ti on bare CoSi₂(111), ending in a Si–Co–Si trilayer, changing the ligands", "Core levels of the products of the adsorption of TiBr4 on bare silicides and aluminides, changing the compound"], "slab": "The slab was cut from the bulk crystal, with 3 Si–Co–Si trilayers. The lowest is held at the bulk's places. Here its cell has 54 Si, 27 Co, Ti and 4 Br in all, on 1.10 nm², which makes 0.91 of the added species per nm².", "definition": "A binding energy is the energy that takes one electron out of that atom's core shell, with the other electrons relaxed and the nuclei held, as in the main line of an X-ray photoelectron spectrum (XPS). It counts from the Fermi level. For a shift from a gas, the clean face's work function is added. A shift is this line less the other, so that a positive one is a higher binding energy. Its initial-state part is the change in the depth of the shell's Kohn–Sham level without a hole, and its final-state part is the rest, which is negative where the hole is better screened. Satellites, multiplets and vibrations are left out.", "method": "Plane-wave PAW DFT in VASP 6.6.1, in r²SCAN, RPBE and PBEsol, all on that one structure, with a cutoff of 450 eV, real-space projectors, Gaussian smearing of 0.15 eV, a shifted 3×3 mesh, and the Coulomb kernel cut off across the vacuum. The PAW files are Si_GW, Co, Ti_sv and Br_GW. Each energy is the difference of two self-consistent total energies, with and without the hole (ΔSCF). The hole is spherical and has no spin, and the rest of the core is frozen. The runs have no spin. The electron goes to the Fermi level. Our own classical correction, for a charge and its mirror image with the calculated dipole, takes out the repulsion of the hole's periodic images. Charges are Bader's, from critic2, and count the hole's own. They're only a rough guide to a shift, since a hole makes its atom's basin swell, and the border between two atoms of one element moves easily. So a species' gain of Bader electrons overstates what the hole draws from the slab, most of all where its atom is bonded to the surface. A bond here is a distance within about 0.4 Å of the sum of two covalent radii.", "scale": "The calculation gives only differences, so each functional is made to match one measured line of each element, which no shift depends on: Ti 2p3/2 at 453.8 eV from the Fermi level in titanium (as given by the X-Ray Data Booklet); Br 3d5/2 at 77.36 eV in HBr gas (as given by Beach, 1985); Co 2p3/2 at 778.06 eV from the Fermi level in CoTe₂ (as given by Shelke et al., 2025); Si 2p3/2 at 107.1 eV in SiH4 gas (our estimate from the 107.3 eV that Ozaki et al., 2016 give for Si 2p, which we take for the doublet's centre).", "known_errors": "Our lab check was on faces of metals, clean and with atoms or small molecules. r²SCAN missed 19 measured shifts of the substrate's own top atoms by 0.07 eV on average, or 20% of their mean size (RPBE by 0.06 eV and PBEsol by 0.06 eV), and by 0.1 at most, and had the right sign in 15 of the 15 of 0.2 eV or more. It missed 34 binding energies by 0.20 eV on average, or 0.05% (RPBE by 0.26 eV and PBEsol by 0.27 eV), and by 0.7 at most. In a change of those from one species or surface to another it missed by 0.29 eV, or 23% of the changes' mean size. That met our own marks. It had no case like this one, with such a species on this sort of substrate, so these values' errors may be larger. A transition metal's own line in a compound is less sure: r²SCAN missed 6 measured shifts of Ti, Cr, Fe and Co between gases by 0.45 eV on average, or 18% (HSE06 by 0.30 eV). The scale of Ti and Co is set in a metallic crystal, and carries over to other materials less well. On such scales r²SCAN's binding energies of gases were off from measurements by -0.1 to +0.1 eV for Sn, -1.2 to -0.3 eV for Ti, -1.1 to -0.3 eV for Cr, +0.3 to +0.4 eV for Fe and +0.2 to +0.9 eV for Co (at most 0.3%), and no other element was tested. A distance between such a line and another element's has that error too, and shifts between like compounds should be surer. On the molecules by which we chose the PAW files, r²SCAN's shifts differed on average from those of all-electron PySCF, whose whole core relaxes, by 0.09 eV for Ti (3%; 3 molecules; 0.10 eV in the final-state part alone), 0.08 eV for Br (3%; 4 molecules; 0.01 eV in the final-state part alone), 0.04 eV for Co (5%; 2 molecules; 0.17 eV in the final-state part alone) and 0.18 eV for Si (7%; 6 molecules; 0.11 eV in the final-state part alone). In tests on Al, Cu or Ru, a line moved by 0.02 eV on average and 0.07 at most with the holes twice as far apart, at the same coverage (6 holes, in PBEsol); by 0.01 eV on average and 0.02 at most with a finer k-mesh (6 holes, in PBEsol); by 0.04 eV on average and 0.14 at most with a cutoff of 600 eV and exact projectors (6 holes, in r²SCAN). At the top of a tall species the holes' distance moved one by 0.11 eV. No thicker slab of a metal was tested. No shift of a surface species from a free molecule was checked against measurements, and such a one also has the error of the face's vacuum level. The lines are for this coverage, and include the field of the species in the other cells. In three PBEsol tests outside metals, a quarter of the coverage moved a line by 0.14 to 0.37 eV, or 14 to 27% of the species' change to the vacuum level. A line also depends on its structure: bonds 0.02 Å shorter moved one molecule's Hf 4f by 0.22 eV.", "not_calculated": "The lines of 3 further sorts of atom in or beside the species.", "substrate": {"about": "Its own lines are of a hole in a supercell of 81 atoms of the bulk crystal, at the slab's calculated lattice. The scales' crystals have lattices of their own, so even a pure metal's line can differ a little from the one that sets its scale.", "binding_energy_eV": {"Co 2p3/2": {"r²SCAN": 778.54, "RPBE": 778.61, "PBEsol": 778.59}, "Si 2p3/2": {"r²SCAN": 99.39, "RPBE": 99.5, "PBEsol": 99.58}}, "clean_face's_work_function_eV": {"r²SCAN": 5.29, "RPBE": 5.06, "PBEsol": 5.2}, "work_function_with_the_species_in_r²SCAN_eV": 5.22}, "lines": [{"line": "Ti 2p3/2", "atom": "Ti1", "which_is": "Ti in Br3Ti, bonded to 3 Br, and to 4 Si and 3 Co of the surface", "atoms_like_it_with_itself": 1, "bond_lengths_ang": {"Br": [2.4, 2.66, 2.67], "surface Si": [2.56, 2.63, 2.77, 2.83], "surface Co": [2.72, 2.77, 3.05]}, "height_over_the_clean_face's_outermost_heavy_atom_ang": 1.4, "doubt": "So cases with and without spin compare poorly.", "binding_energy_eV": {"RPBE": 454.65, "PBEsol": 454.64}, "shifts": [{"from": "free TiBr4's Ti bonded to 4 Br", "eV": {"RPBE": -4.03, "PBEsol": -3.92}, "initial-state_part_in_r²SCAN_eV": -0.88, "final-state_part_in_r²SCAN_eV": -3.27}], "in_r²SCAN": {"bader_charge_without_and_with_the_hole_e": [1.57, 1.18], "species'_gain_of_bader_electrons_with_the_hole": 1.3, "correction_for_the_hole's_images_already_included_eV": 0.0}}, {"line": "Br 3d5/2", "atom": "Br2", "which_is": "Br, bonded to Si and Co of the surface", "atoms_like_it_with_itself": 1, "bond_lengths_ang": {"surface Si": [2.29], "surface Co": [2.54]}, "height_over_the_clean_face's_outermost_heavy_atom_ang": 1.9, "binding_energy_eV": {"r²SCAN": 69.14, "RPBE": 69.2, "PBEsol": 69.21}, "shifts": [{"from": "free TiBr4's Br bonded to Ti", "eV": {"r²SCAN": -1.61, "RPBE": -1.69, "PBEsol": -1.64}, "initial-state_part_in_r²SCAN_eV": 0.79, "final-state_part_in_r²SCAN_eV": -2.4}], "in_r²SCAN": {"bader_charge_without_and_with_the_hole_e": [-0.54, -0.03], "species'_gain_of_bader_electrons_with_the_hole": 0.57, "correction_for_the_hole's_images_already_included_eV": 0.0}}, {"line": "Br 3d5/2", "atom": "Br3", "which_is": "Br in Br3Ti, bonded to Ti, and to Si of the surface", "atoms_like_it_with_itself": 2, "bond_lengths_ang": {"Ti": [2.67], "surface Si": [2.38]}, "height_over_the_clean_face's_outermost_heavy_atom_ang": 2.3, "binding_energy_eV": {"r²SCAN": 68.8, "RPBE": 68.87, "PBEsol": 68.88}, "shifts": [{"from": "free TiBr4's Br bonded to Ti", "eV": {"r²SCAN": -1.95, "RPBE": -2.02, "PBEsol": -1.97}, "initial-state_part_in_r²SCAN_eV": 0.44, "final-state_part_in_r²SCAN_eV": -2.39}], "in_r²SCAN": {"bader_charge_without_and_with_the_hole_e": [-0.58, -0.03], "species'_gain_of_bader_electrons_with_the_hole": 0.61, "correction_for_the_hole's_images_already_included_eV": -0.01}}, {"line": "Br 3d5/2", "atom": "Br4", "which_is": "Br in Br3Ti, bonded to Ti", "atoms_like_it_with_itself": 1, "bond_lengths_ang": {"Ti": [2.4]}, "height_over_the_clean_face's_outermost_heavy_atom_ang": 3.3, "binding_energy_eV": {"r²SCAN": 68.04, "RPBE": 68.16, "PBEsol": 68.19}, "shifts": [{"from": "free TiBr4's Br bonded to Ti", "eV": {"r²SCAN": -2.71, "RPBE": -2.73, "PBEsol": -2.66}, "initial-state_part_in_r²SCAN_eV": -0.55, "final-state_part_in_r²SCAN_eV": -2.16}], "in_r²SCAN": {"bader_charge_without_and_with_the_hole_e": [-0.52, 0.03], "species'_gain_of_bader_electrons_with_the_hole": 0.72, "correction_for_the_hole's_images_already_included_eV": -0.05}}, {"line": "Co 2p3/2", "atom": "Co5", "which_is": "surface Co bonded to 7 Si, and to Br and Ti of the species", "atoms_like_it_with_itself": 1, "bond_lengths_ang": {"Si": "2.28 to 2.54", "species Br": [2.54], "species Ti": [2.77]}, "height_over_the_clean_face's_outermost_heavy_atom_ang": -0.3, "binding_energy_eV": {"r²SCAN": 778.45, "RPBE": 778.48, "PBEsol": 778.49}, "shifts": [{"from": "the substrate's own line", "eV": {"r²SCAN": -0.09, "RPBE": -0.12, "PBEsol": -0.1}, "initial-state_part_in_r²SCAN_eV": 0.14, "final-state_part_in_r²SCAN_eV": -0.23}], "in_r²SCAN": {"bader_charge_without_and_with_the_hole_e": [-0.75, -0.52], "correction_for_the_hole's_images_already_included_eV": 0.0}}, {"line": "Si 2p3/2", "atom": "Si6", "which_is": "surface Si bonded to 3 Co and 2 Si, and to Br and Ti of the species", "atoms_like_it_with_itself": 1, "bond_lengths_ang": {"Co": [2.22, 2.27, 2.27], "Si": [2.52, 2.54], "species Br": [2.38], "species Ti": [2.63]}, "height_over_the_clean_face's_outermost_heavy_atom_ang": -0.1, "binding_energy_eV": {"r²SCAN": 99.47, "RPBE": 99.54, "PBEsol": 99.63}, "shifts": [{"from": "the substrate's own line", "eV": {"r²SCAN": 0.08, "RPBE": 0.04, "PBEsol": 0.05}, "initial-state_part_in_r²SCAN_eV": 0.09, "final-state_part_in_r²SCAN_eV": -0.01}], "in_r²SCAN": {"bader_charge_without_and_with_the_hole_e": [0.66, -0.29], "correction_for_the_hole's_images_already_included_eV": 0.0}}, {"line": "Si 2p3/2", "atom": "Si7", "which_is": "surface Si bonded to 3 Co and Si, and to Br and Ti of the species", "atoms_like_it_with_itself": 1, "bond_lengths_ang": {"Co": [2.22, 2.25, 2.28], "Si": [2.53], "species Br": [2.41], "species Ti": [2.77]}, "height_over_the_clean_face's_outermost_heavy_atom_ang": 0.0, "binding_energy_eV": {"r²SCAN": 99.51, "RPBE": 99.58, "PBEsol": 99.67}, "shifts": [{"from": "the substrate's own line", "eV": {"r²SCAN": 0.12, "RPBE": 0.08, "PBEsol": 0.1}, "initial-state_part_in_r²SCAN_eV": 0.18, "final-state_part_in_r²SCAN_eV": -0.06}], "in_r²SCAN": {"bader_charge_without_and_with_the_hole_e": [0.69, -0.24], "correction_for_the_hole's_images_already_included_eV": 0.0}}, {"line": "Si 2p3/2", "atom": "Si8", "which_is": "surface Si bonded to 4 Co and Si, and to Ti of the species", "atoms_like_it_with_itself": 1, "bond_lengths_ang": {"Co": [2.24, 2.28, 2.3, 2.33], "Si": [2.54], "species Ti": [2.83]}, "height_over_the_clean_face's_outermost_heavy_atom_ang": -1.5, "binding_energy_eV": {"r²SCAN": 99.53, "RPBE": 99.62, "PBEsol": 99.7}, "shifts": [{"from": "the substrate's own line", "eV": {"r²SCAN": 0.14, "RPBE": 0.12, "PBEsol": 0.12}, "initial-state_part_in_r²SCAN_eV": 0.15, "final-state_part_in_r²SCAN_eV": -0.01}], "in_r²SCAN": {"bader_charge_without_and_with_the_hole_e": [0.61, -0.44], "correction_for_the_hole's_images_already_included_eV": 0.0}}], "agreement_of_the_functionals": {"shifts_whose_sign_they_agree_on": 5, "shifts_whose_sign_they_disagree_on": 0, "other_shifts_within_0.1_eV_of_zero_in_one_or_more": 3, "their_mean_span": "0.07 eV, or 5% of the shifts' mean size"}, "clean_face's_top_atoms'_binding_energies_in_r²SCAN_eV": ["Si bonded to 3 Co and 3 Si, 0.0 Å deep: 98.54", "Co bonded to 7 Si, 0.7 Å deep: 778.24", "Si bonded to 4 Co and 3 Si, 1.4 Å deep: 99.23", "Si bonded to 4 Co, 2.9 Å deep: 99.33"], "structure": {"about": "In Å, with z along the outward normal. The atoms with lines are numbered, and the rest of the species and the slab's nearest atoms follow.", "cell_ang": [[11.259, 0.0, 0.0], [-5.629, 9.75, 0.0], [0.0, 0.0, 21.0]], "atoms": ["Ti1 0.00 0.00 0.00", "Br2 -0.15 3.44 0.53", "Br3 -0.36 -2.47 0.95", "Br4 1.28 0.49 1.97", "Co5 -0.18 2.19 -1.69", "Si6 -0.19 -2.21 -1.41", "Si7 -2.16 1.12 -1.32", "Si8 -0.16 0.15 -2.82", "Br -2.35 0.69 1.04", "Co -3.91 2.25 -2.08", "Co -0.16 -4.29 -2.17", "Co -0.15 0.15 -5.06", "Co -1.99 -1.00 -2.08", "Co 1.64 -0.98 -1.94", "Si -0.16 4.54 -1.49", "Si 1.87 1.17 -1.29", "Si -2.00 3.32 -2.74", "Si 1.68 3.31 -2.76", "Si -2.04 -3.16 -2.84", "Si -3.91 0.07 -2.80", "Si -0.16 2.28 -4.22", "Si 1.72 -3.12 -2.81", "Si 1.71 -0.97 -4.29", "Si -2.04 -0.97 -4.36"]}, "run_times": ["the ground state of a slab in VASP, in PBEsol and then RPBE and then r²SCAN (86 atoms): 1,850 s on 16 vCPUs (AMD EPYC).", "a core hole of a slab in VASP, in PBEsol and then RPBE and then r²SCAN, 8 runs (86 atoms): 1,071 to 2,002 s each on 16 vCPUs (AMD EPYC, Intel Xeon)."]}